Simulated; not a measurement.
{"formula": "Sr3Pt2P4", "space_group": "C2/m", "property": "relaxed structure and formation energy", "method": {"name": "r²SCAN", "program": "our DFT code", "known_error": "On compounds other than oxides and halides in our tests, it missed measured formation enthalpies by 0.06 eV per atom and volumes by 1.6% on average. Its competing phases and elements may have used any of our builds. Put on one zero, their energies agreed within 0.13 meV per atom in nine of ten, but about one magnetic run in fifty ended in another state."}, "notes": ["A learned potential took the relaxation's first steps, and DFT finished it. No distortion of lower symmetry was looked for, except any that an order of spins or orbitals brings, so the crystal may be unstable against one.", "The values with spin–orbit coupling rest on a further run, with no atom moved. All the others leave it out. In our tests on six compounds, our DFT code and VASP differed by 0.01 eV per atom on average in the coupling's effect on the formation energy.", "The hull is built from a list of measured and predicted phases of these elements, in the same method. Most of those were relaxed by a learned potential and then loosely by DFT, which in a few left the potential's cell as it was.", "In our tests the cohesive energies of 22 transition metals missed by 0.4 eV per atom on average, and a compound carries its elements' errors in proportion.", "The states at the Fermi level are averaged over about 0.1 eV.", "A label such as Sr1 counts that element's sites, in the structure's order.", "The formation energy is relative to fcc Sr (ferromagnetic in r²SCAN, unlike the real metal; the moments lower that metal by about 8 meV per Sr atom), fcc Pt and black P (measured enthalpies usually start from red P or else from white P, which lies higher).", "Our list of phases has no other structure of this formula, so none was compared."], "structure": {"cell": {"a": 11.285, "b": 4.194, "c": 8.231, "beta": 95.31}, "sites": [["Sr", "2a", 0, 0, 0], ["Sr", "4i", 0.3335, 0, 0.3305], ["Pt", "4i", 0.3896, 0, 0.7199], ["P", "4i", 0.0535, 0, 0.3883], ["P", "4i", 0.2768, 0, 0.943]], "relaxed_in": "r²SCAN", "before_relaxation": {"source": "a calculated one from the Alexandria database", "space_group": "C2/m", "cell": {"a": 11.352, "b": 4.208, "c": 8.273, "beta": 95.37}, "sites": [["Sr", "2a", 0, 0, 0], ["Sr", "4i", 0.333, 0, 0.3308], ["Pt", "4i", 0.3902, 0, 0.7194], ["P", "4i", 0.0528, 0, 0.3882], ["P", "4i", 0.2769, 0, 0.9426]]}}, "values": {"formation_energy_eV_per_atom": -1.153, "energy_above_hull_meV_per_atom": 27, "cohesive_energy_eV_per_atom": 4.52, "band_gap_eV": 0.0, "states_at_fermi_level_per_eV_per_atom": 0.39, "unenhanced_sommerfeld_coefficient_mJ_per_K2_per_mol_of_atoms": 0.93, "density_g_per_cm3": 6.65, "volume_Å3_per_atom": 21.55, "magnetic_order": "none", "formation_energy_with_spin_orbit_eV_per_atom": -1.14, "band_gap_with_spin_orbit_eV": 0.0, "states_at_fermi_level_with_spin_orbit_per_eV_per_atom": 0.39, "dimensions_of_bonding": 3, "is_polar": false, "nearest_neighbours_Å": {"P–P": 2.29, "Pt–P": 2.33, "Sr–P": 3.19, "Sr–Pt": 3.19}, "neighbours": {"Sr1": "8 P (4 at 3.20 and 4 at 3.28 Å) and 4 Pt at 3.28 Å", "Sr2": "4 Pt (1 at 3.19, 1 at 3.21 and 2 at 3.27 Å) and 8 P at 3.19 to 3.29 Å", "Pt": "3 P (1 at 2.33 and 2 at 2.39 Å) and 6 Sr at 3.19 to 3.28 Å [PtP₃ trigonal plane]", "P1": "1 P at 2.29 Å, 2 Pt at 2.39 Å and 6 Sr at 3.20 to 3.29 Å", "P2": "1 Pt at 2.33 Å, 2 P at 2.40 Å and 6 Sr at 3.19 to 3.28 Å"}, "lowest_mixture_of_other_formulas": [{"formula": "SrPtP", "space_group": "P2_13", "share_of_atoms": 0.5, "formation_energy_eV_per_atom": -1.261, "structure_is_by_analogy": true}, {"formula": "SrP", "space_group": "P-62m", "share_of_atoms": 0.333, "formation_energy_eV_per_atom": -1.251, "structure_is_from": "the Materials Project"}, {"formula": "PtP2", "space_group": "Pa-3", "share_of_atoms": 0.167, "formation_energy_eV_per_atom": -0.794, "structure_is_from": "the Materials Project"}], "energy_above_that_mixture_meV_per_atom": 27}, "notes_on_the_results": {"notes": ["Through its 8 P, Sr1 shares faces with 6 Sr, edges with 6 Sr and 4 Pt, and corners with 8 Sr and 2 Pt. Through its 8 P, Sr2 shares faces with 6 Sr, edges with 6 Sr and 4 Pt, and corners with 8 Sr and 5 Pt. Through its 3 P, Pt shares edges with 6 Sr, and corners with 6 Sr and 2 Pt (Pt–P–Pt 123°).", "The relaxed crystal is itself among the listed phases, one from Alexandria.", "No lower state came from starting with parallel or opposed spins."]}, "run_times": {"relaxation_and_ground_state": ["The learned potential PET-MAD, first guess at the structure, which DFT may not use (9 atoms): 10 s on 4 vCPUs (Intel Xeon).", "Our DFT code, r²SCAN single point, 4 runs (9 atoms): from 11 s (200 k-points, light settings) to 22 s (48 k-points, spin-polarised) on 4 vCPUs, summing to 63 s.", "Our DFT code, r²SCAN single point, 8 runs: from 7 s (9 atoms, 200 k-points, spin-polarised, light settings) to 17 s (18 atoms, 120 k-points, spin-polarised, light settings) on 16 vCPUs (AMD EPYC), summing to 97 s.", "Our DFT code, r²SCAN relaxation (9 atoms, 225 k-points, 5 steps): 11 s on 16 vCPUs (AMD EPYC).", "Our DFT code, r²SCAN single point with band energies (9 atoms, 240 k-points, bands at 347 k-points): 16 s on 16 vCPUs (AMD EPYC).", "Our DFT code, r²SCAN single point with density of states (9 atoms, 108 k-points, 864-point k-mesh for the density of states): 9 s on 16 vCPUs (AMD EPYC).", "Our DFT code, r²SCAN+SOC single point with density of states (9 atoms, 108 k-points, 864-point k-mesh for the density of states): 31 s on 16 vCPUs (AMD EPYC).", "Together these used 49 vCPU-minutes."]}}